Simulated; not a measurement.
{"material": "amorphous As₄₀Ge₂₉Te₃₁", "family": "selector and phase-change alloys", "design": {"base": "Ge", "second": "Te", "second_percent": 31, "third": "As", "third_percent": 40, "fourth": null, "fourth_percent": 0}, "nominal_atomic_percent": {"As": 40.0, "Ge": 29.0, "Te": 31.0}, "method": "One cell of this glass, which learned potentials quenched from the melt and DFT then relaxed. One cell's values scatter about the glass's. The melts were cooled under a load, which was chosen to bring six trial glasses near their measured densities. So fast a quench leaves more disorder than a real glass has, and the composition may really crystallise or unmix. The cells were relaxed in r²SCAN+rVV10 at one k-point, without spin, first by VASP and then more tightly by our DFT code, which moved this cell's atoms by up to 1.01 Å. The density, the neighbours, the spectrum and HSE06's levels are our DFT code's, of the cells as it left them. The moduli, the formation energy and any dielectric constant are VASP's, of the cells as VASP had left them. A cell counts as relaxed if no force is over 0.15 eV/Å. A learned potential proposes how the ions follow a strain or a field, and directions in which it slides are pinned. That can leave one cell's modulus a fifth too high. The moduli are Voigt's averages, an upper bound. Neighbours are counted within 0.4 Å of the sum of their covalent radii but not across four-membered rings, and their means are over the atoms. The mean bond length averages each kind of bond's median. The formation energy is from the elements' crystals and molecules, whose runs had their own cutoff and k-meshes, with no correction. The electrons' responses are plain r²SCAN's. The spectrum is our DFT code's, of independent electrons on a 2×2×2 mesh, with the empty bands raised by HSE06's shift. Tauc's line is fitted where α is 100,000 to 400,000 per cm. The index is at 1550 nm, from that spectrum alone. The index leaves out the defects' absorption, below the Tauc gap or under 0.25 eV in r²SCAN. A nearly gapless cell's index can be a fifth from the others'. In plain r²SCAN this cell's gap is 0.29 eV at Γ, but 0.17 eV on the spectrum's mesh, so a gap at Γ overstates its band gap.", "check_against_measurements": {"summary": "Against measurements on chalcogenide films and glasses, this method's mean error, and its root-mean-square error in a change, were: density 3% low and 4% (32 cases, and 1 with no value); Young's modulus 14% low and 20% (32 cases); index 7% high and 11% (18 cases); dielectric constant κ 4% high and 24% (8 cases, and 2 with no value); Tauc gap 22% low and 29% (27 cases). Over amorphous materials of all sorts, they were 1% high and 2% for 50 bond lengths, and 1% high and 13% for 53 coordination numbers. Between like materials the Tauc gap did no better than predicting no change. There were too few cases to judge dielectric constant κ. No formation energy or thermal conductivity was compared. The check didn't have our DFT code's relaxation, spectra and levels, so the errors with those are untested.", "properties": {"density": {"bar": "met", "least_change_taken_as_resolved": "10%"}, "Young's modulus": {"bar": "missed, with an error in a change of 20%, against a bar of 13% and 44% for predicting no change", "least_change_taken_as_resolved": "22%"}, "refractive index": {"bar": "missed, with an error in a change of 11%, against a bar of 3.5% and 22% for predicting no change", "least_change_taken_as_resolved": "13%"}, "mean bond length": {"bar": "missed, with an error in a change of 2.7% among films, against a bar of 2% and 22% for predicting no change", "least_change_taken_as_resolved": "4%"}, "mean coordination number": {"bar": "missed, with an error in a change of 13% (15% among films), against a bar of 10% and 69% for predicting no change", "least_change_taken_as_resolved": "17%"}}, "failed": {"Tauc gap, between like materials": "an error in a change of 29%, against a bar of 9% and 24% for predicting no change"}}, "atoms_in_the_cell": {"As": 40, "Ge": 29, "Te": 31}, "density_g_per_cm3": 5.216, "youngs_modulus_gpa": null, "mean_coordination": 2.98, "mean_bond_length_angstrom": 2.549, "formation_energy_ev_per_atom": 0.091, "static_dielectric_constant": null, "refractive_index": 4.274, "tauc_gap_ev": 0.542, "bulk_modulus_gpa": null, "shear_modulus_gpa": null, "electronic_dielectric_constant": null, "hse06_gap_between_levels_at_gamma_ev": 0.462, "failures": [], "structure_from_the_learned_potential": {"cubic_cell_side_angstrom": 14.214, "positions_angstrom": {"As": [[3.937, 13.63, 6.924], [9.413, 4.527, 12.722], [2.173, 4.108, 7.045], [2.764, 1.685, 3.935], [4.326, 10.516, 9.202], [9.867, 0.388, 7.02], [9.524, 4.213, 5.85], [11.619, 6.824, 8.581], [4.561, 4.3, 10.283], [11.093, 5.824, 11.492], [11.891, 3.249, 0.455], [2.999, 2.784, 9.023], [10.241, 11.661, 2.312], [3.982, 14.052, 11.118], [6.17, 13.177, 11.811], [11.406, 1.032, 12.187], [8.946, 8.083, 10.335], [12.809, 1.466, 1.924], [10.954, 6.009, 3.455], [1.259, 10.771, 11.593], [9.199, 4.27, 3.417], [14.073, 3.14, 13.559], [8.784, 8.846, 6.666], [11.748, 13.664, 10.326], [8.149, 4.339, 10.594], [9.139, 6.864, 8.104], [11.954, 3.77, 6.024], [6.27, 9.226, 12.641], [3.558, 2.923, 1.969], [9.416, 11.927, 13.283], [9.23, 8.605, 13.672], [6.722, 7.281, 11.142], [14.184, 14.056, 10.583], [10.89, 1.106, 3.428], [11.568, 11.758, 0.26], [0.891, 12.034, 9.525], [6.324, 2.671, 11.062], [13.23, 7.436, 0.372], [3.985, 1.324, 0.142], [3.937, 3.308, 5.43]], "Ge": [[11.301, 9.751, 3.42], [6.027, 2.663, 13.565], [13.346, 4.858, 11.913], [11.787, 1.379, 5.744], [13.807, 12.399, 4.734], [12.498, 5.33, 1.656], [3.94, 6.122, 13.58], [8.314, 2.04, 6.032], [11.812, 4.367, 8.408], [5.87, 9.592, 7.407], [4.431, 9.394, 5.327], [3.116, 6.386, 7.313], [11.413, 12.997, 3.948], [4.432, 1.811, 7.301], [9.234, 0.11, 12.639], [4.767, 0.055, 4.226], [11.051, 9.329, 5.858], [1.417, 3.962, 1.251], [3.938, 8.487, 12.689], [11.362, 7.754, 12.984], [10.636, 11.521, 11.213], [2.94, 11.861, 2.033], [7.945, 7.849, 4.552], [2.788, 9.137, 10.547], [3.232, 12.779, 9.169], [12.346, 14.105, 14.184], [8.028, 6.517, 13.111], [0.349, 9.322, 6.056], [6.087, 10.925, 10.889]], "Te": [[3.413, 11.93, 12.723], [12.684, 7.219, 6.135], [13.826, 9.28, 3.316], [8.097, 14.126, 10.281], [6.249, 9.479, 3.459], [8.554, 10.673, 9.635], [0.467, 7.028, 12.391], [5.071, 13.507, 1.575], [14.097, 0.419, 6.299], [6.957, 5.455, 4.305], [2.402, 6.376, 1.426], [6.722, 2.748, 7.937], [5.579, 6.794, 7.879], [0.505, 13.728, 13.222], [9.951, 2.792, 9.417], [12.528, 10.981, 7.156], [12.316, 9.527, 11.233], [2.789, 7.343, 4.925], [9.591, 7.959, 2.369], [2.659, 9.546, 0.586], [1.417, 7.544, 9.018], [6.232, 5.239, 0.505], [6.956, 1.743, 3.849], [2.981, 3.99, 12.365], [13.978, 3.727, 9.661], [0.882, 13.412, 2.235], [6.298, 12.655, 7.29], [8.132, 1.42, 0.39], [2.855, 11.36, 4.637], [9.325, 12.564, 5.491], [0.025, 4.396, 3.399]]}}, "structure_relaxed_by_dft": {"cubic_cell_side_angstrom": 14.234, "positions_angstrom": {"As": [[4.059, 13.671, 6.907], [9.32, 4.484, 12.814], [2.072, 4.134, 7.067], [2.742, 1.686, 3.906], [4.353, 10.475, 9.13], [9.9, 0.16, 7.075], [9.506, 4.033, 5.942], [11.494, 6.829, 8.527], [4.506, 4.329, 10.234], [10.999, 5.818, 11.617], [11.921, 3.284, 0.61], [2.927, 2.797, 9.033], [10.359, 11.546, 2.326], [4.011, 14.052, 11.069], [6.184, 13.141, 11.765], [11.41, 1.045, 12.186], [8.898, 8.082, 10.218], [12.892, 1.476, 1.983], [11.12, 5.798, 3.869], [1.275, 10.833, 11.567], [9.236, 4.171, 3.499], [14.06, 3.173, 13.655], [8.836, 8.844, 6.462], [11.737, 13.672, 10.333], [8.138, 4.311, 10.636], [9.023, 6.884, 7.98], [11.932, 3.666, 6.117], [6.32, 9.295, 12.623], [3.639, 2.97, 2.034], [9.405, 11.999, 13.308], [9.021, 8.646, 13.808], [6.692, 7.322, 11.164], [14.169, 14.088, 10.561], [10.993, 1.066, 3.498], [11.585, 11.808, 0.212], [0.889, 12.053, 9.479], [6.244, 2.649, 10.98], [13.013, 7.398, 0.56], [3.934, 1.424, 0.133], [3.839, 3.336, 5.445]], "Ge": [[11.513, 9.683, 3.45], [5.974, 2.723, 13.515], [13.25, 4.896, 12.056], [11.832, 1.269, 5.852], [13.917, 12.592, 4.58], [12.584, 5.273, 1.933], [3.884, 6.24, 13.538], [8.319, 1.84, 6.158], [11.733, 4.364, 8.468], [5.976, 9.51, 7.347], [4.583, 9.28, 5.224], [3.05, 6.409, 7.374], [11.487, 12.962, 3.932], [4.399, 1.839, 7.323], [9.204, 0.162, 12.607], [4.804, 0.153, 4.141], [11.204, 9.321, 5.896], [1.496, 4.0, 1.265], [3.972, 8.621, 12.694], [11.162, 7.751, 13.148], [10.626, 11.505, 11.254], [3.117, 11.871, 1.961], [8.042, 7.838, 4.3], [2.789, 9.177, 10.539], [3.275, 12.737, 9.107], [12.321, 14.178, 14.221], [7.972, 6.52, 13.173], [0.455, 10.478, 5.717], [6.121, 10.903, 10.796]], "Te": [[3.386, 12.033, 12.695], [12.776, 7.241, 6.285], [14.024, 9.111, 3.404], [8.079, 14.134, 10.251], [6.312, 9.467, 3.241], [8.544, 10.651, 9.549], [0.288, 7.085, 12.636], [5.208, 13.713, 1.479], [0.01, 0.366, 6.26], [7.031, 5.457, 4.156], [2.418, 6.447, 1.422], [6.657, 2.874, 7.888], [5.556, 6.819, 7.873], [0.433, 13.676, 13.176], [9.891, 2.756, 9.43], [12.395, 11.005, 7.398], [12.245, 9.455, 11.428], [2.834, 7.324, 4.954], [9.993, 7.707, 2.439], [2.616, 9.556, 0.612], [1.407, 7.447, 9.197], [6.084, 5.262, 0.464], [6.978, 1.776, 3.903], [2.899, 4.17, 12.305], [13.934, 3.859, 9.763], [0.867, 13.224, 2.228], [6.435, 12.746, 7.253], [8.116, 1.509, 0.334], [3.1, 11.347, 4.564], [9.3, 12.547, 5.338], [0.196, 4.304, 3.5]]}}, "structure_as_vasp_had_left_it": {"cubic_cell_side_angstrom": 14.218, "positions_angstrom": {"As": [[4.004, 13.641, 6.877], [9.307, 4.495, 12.791], [2.064, 4.104, 7.044], [2.701, 1.644, 3.888], [4.329, 10.466, 9.104], [9.93, 0.17, 7.096], [9.474, 4.026, 5.937], [11.572, 6.906, 8.535], [4.481, 4.328, 10.204], [10.992, 5.824, 11.584], [11.897, 3.323, 0.659], [2.91, 2.767, 9.018], [10.319, 11.609, 2.34], [3.984, 14.059, 11.025], [6.168, 13.158, 11.723], [11.396, 1.082, 12.171], [8.897, 8.094, 10.206], [12.862, 1.482, 2.003], [11.08, 5.812, 3.878], [1.229, 10.843, 11.545], [9.26, 4.142, 3.484], [14.032, 3.19, 13.67], [8.763, 8.786, 6.413], [11.734, 13.701, 10.31], [8.119, 4.336, 10.611], [9.084, 6.87, 7.976], [11.903, 3.685, 6.102], [6.311, 9.307, 12.599], [3.64, 2.937, 2.035], [9.382, 11.998, 13.285], [9.009, 8.677, 13.762], [6.675, 7.33, 11.134], [14.156, 14.099, 10.562], [10.983, 1.04, 3.535], [11.554, 11.827, 0.223], [0.852, 12.067, 9.449], [6.235, 2.655, 10.938], [12.986, 7.43, 0.578], [3.912, 1.415, 0.11], [3.82, 3.303, 5.415]], "Ge": [[11.448, 9.696, 3.375], [5.949, 2.724, 13.475], [13.243, 4.904, 12.05], [11.873, 1.276, 5.866], [14.014, 12.369, 4.824], [12.601, 5.294, 1.987], [3.866, 6.253, 13.515], [8.316, 1.812, 6.146], [11.768, 4.423, 8.444], [5.994, 9.546, 7.32], [4.597, 9.302, 5.194], [3.117, 6.348, 7.37], [11.594, 12.918, 3.976], [4.384, 1.817, 7.3], [9.19, 0.176, 12.571], [4.784, 0.102, 4.144], [11.085, 9.382, 5.813], [1.508, 4.007, 1.289], [3.96, 8.64, 12.672], [11.152, 7.757, 13.123], [10.61, 11.523, 11.227], [3.075, 11.91, 1.946], [8.013, 7.781, 4.227], [2.759, 9.186, 10.526], [3.242, 12.721, 9.078], [12.301, 14.192, 14.214], [7.957, 6.536, 13.149], [0.33, 9.585, 6.187], [6.105, 10.912, 10.765]], "Te": [[3.365, 12.039, 12.652], [12.818, 7.326, 6.196], [13.984, 9.301, 3.416], [8.076, 14.138, 10.204], [6.276, 9.409, 3.176], [8.534, 10.656, 9.509], [0.295, 7.094, 12.653], [5.199, 13.643, 1.452], [0.067, 0.446, 6.296], [7.011, 5.401, 4.104], [2.442, 6.454, 1.448], [6.641, 2.865, 7.864], [5.622, 6.804, 7.826], [0.445, 13.663, 13.212], [9.896, 2.82, 9.382], [12.404, 10.986, 7.33], [12.24, 9.477, 11.419], [2.808, 7.338, 4.989], [9.96, 7.675, 2.361], [2.621, 9.595, 0.617], [1.481, 7.32, 9.238], [6.068, 5.275, 0.465], [6.965, 1.745, 3.895], [2.887, 4.16, 12.293], [13.933, 3.838, 9.766], [0.879, 13.245, 2.236], [6.395, 12.72, 7.171], [8.078, 1.486, 0.326], [3.088, 11.335, 4.508], [9.362, 12.516, 5.363], [0.23, 4.309, 3.545]]}}, "notes_on_the_results": {"why_null": "Values of youngs_modulus_gpa, bulk_modulus_gpa, shear_modulus_gpa, static_dielectric_constant and electronic_dielectric_constant that aren't known to be sound are left out."}, "run_times": ["melt and quench on a learned NEP in LAMMPS, and an anneal on PET-MAD-S 1.6, 6 runs (100 atoms): 694 to 1,064 s each on 4 vCPUs (AMD EPYC, Intel Xeon).", "r²SCAN+rVV10 relaxation in our DFT code, 6 runs (100 atoms): 64 to 185 s each on 8 vCPUs (AMD EPYC, Intel Xeon).", "r²SCAN optical spectrum and HSE06 levels in our DFT code, 6 runs (100 atoms): 107 to 347 s each on 16 vCPUs (AMD EPYC, Intel Xeon)."]}